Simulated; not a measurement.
{"formula": "ScZrSn2", "space_group": "P2/c", "property": "Bader charges", "method": {"name": "r²SCAN, with Bader's analysis of the density", "program": "our DFT code", "known_error": "In our tests on over 100 crystals, our DFT code's and VASP's mean charges of an element differed by 0.01 e in the median, and by about 0.3 e at most, in perchlorates, where our DFT code's match a calculation with all the electrons."}, "notes": ["A Bader charge is not an oxidation state: in a salt it's usually smaller, and in an alloy it also counts how the atoms share the space.", "Our own script averages the atoms' charges, and gives any maximum of the density on a bond between two like atoms of a non-metal or metalloid to those atoms.", "Electrons between the atoms, as in an electride, count as an atom's unless the density has a maximum there.", "The values leave out spin–orbit coupling."], "values": {"mean_charges_e": {"Sc": 1.43, "Zr": 1.23, "Sn": -1.33}, "mean_basin_volumes_Å3": {"Sc": 12.8, "Zr": 17.8, "Sn": 31.5}}, "structure": {"cell": {"a": 5.876, "b": 5.884, "c": 11.232, "beta": 105.37}, "sites": [["Sc", "4g", 0.1956, 0.1284, 0.1304], ["Zr", "4g", 0.3171, 0.3805, 0.8721], ["Sn", "4g", 0.1712, 0.3731, 0.6016], ["Sn", "4g", 0.3207, 0.1212, 0.3998]], "relaxed_in": "r²SCAN", "starting_structure": "a calculated one from the Alexandria database"}, "ground_state": {"method": "r²SCAN", "program": "our DFT code", "energy_above_hull_meV_per_atom": 55, "magnetic_order": "none"}, "run_times": {"this_property": ["Our DFT code, r²SCAN single point with Bader charges (16 atoms, 270 k-points): 38 s on 16 vCPUs (Intel Xeon)."]}}